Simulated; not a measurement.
{"formula": "HgVAsO6", "space_group": "P312", "property": "effective masses", "method": {"name": "r²SCAN without spin–orbit coupling or phonons, as the bare bands' conductivity masses, averaged over each edge's carriers at 300 K", "program": "The DFT code and BoltzTraP2 26.3.1"}, "notes": ["A carrier's mass is the harmonic mean over directions.", "The distance to the next band is the least at one k-point, among the states within 0.1 eV of the edge.", "Spin–orbit coupling on its heavy atoms can change the masses markedly.", "Coordinates of k are in the reciprocal axes of the conventional cell.", "The remaining notes are on the crystal's structure and ground state.", "The gap in r²SCAN is typically 20 to 30% too narrow, by our tests."], "caution": "Some of these results are doubtful; see the notes after them.", "structure": {"cell": {"a": 4.943, "c": 4.924}, "sites": [["Hg", "1a", 0, 0, 0], ["V", "1d", "1/3", "2/3", 0.5], ["As", "1f", "2/3", "1/3", 0.5], ["O", "6l", 0.3842, 0.0062, 0.7075]], "relaxed_in": "r²SCAN", "starting_structure": "a calculated one from the Alexandria database"}, "values": {"electron_mass_mₑ": 1.1, "electron_masses_by_direction_mₑ": {"in the ab plane": 0.75, "along c": 7.0}, "electron_density_of_states_mass_mₑ": 1.4, "effective_density_of_conduction_states_at_300_K_per_cm3": 4e+19, "conduction_bottom_at": "Γ", "distance_to_the_next_conduction_band_eV": 0.78, "hole_mass_mₑ": 1.0, "hole_masses_by_direction_mₑ": {"in the ab plane": 1.4, "along c": 0.65}, "hole_density_of_states_mass_mₑ": 1.6, "effective_density_of_valence_states_at_300_K_per_cm3": 5.3e+19, "valence_top_at": "near k = (0.67, −0.33, 0.15)", "distance_to_the_next_valence_band_eV": 0.6}, "ground_state": {"method": "r²SCAN", "program": "dft", "energy_above_hull_meV_per_atom": 64, "magnetic_order": "none"}, "notes_on_the_results": {"notes": ["The gap of these bands, 1.13 eV, is well under HSE06's with spin–orbit coupling, 2.11, so their edges may be other states than the real ones, or have other shapes."], "on_the_method": {"known_error": "These bands' gap is far from HSE06's, which our tests don't cover, and a light band's mass can then be off by a factor of two or more."}}, "run_times": {"this_property": ["r²SCAN single point with band energies, 4 runs (9 atoms, 96 k-points): from 8 s (bands at 1 k-point) to 39 s (bands at 241 k-points) on 4 vCPUs (Intel Xeon), summing to 97 s.", "r²SCAN single point with band energies, 2 runs (9 atoms, 96 k-points, bands at 320 k-points): 12 s each on 16 vCPUs (Intel Xeon).", "BoltzTraP2, band interpolation and Boltzmann transport (9 atoms, 3 bands, 530 irreducible k-points): 14 s on 4 vCPUs (AMD EPYC).", "Together these used 14 vCPU-minutes."]}}